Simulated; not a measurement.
{"material": "amorphous Si₇₉B₂₁ oxynitride with 20% N", "nominal_atomic_percent": {"B": 7.71, "N": 12.65, "O": 50.62, "Si": 29.02}, "how_its_cells_were_made": "The learned potential PET-MAD-S 1.6 cooled 6 melts of about 98 atoms (starting temperature 4100 to 4500 K) at 110 to 120 K/ps, with its pressure corrected to DFT's, to 45% of their starting temperature, and then to 300 K in a few ps. VASP, in r²SCAN+rVV10 without spin, then relaxed each glass's atoms and volume at 0 K. Springs kept the hot anions from pairing. So fast a quench leaves more disorder than a real glass has, and the composition may really crystallise or unmix.", "caution": "Some of these results are doubtful; see the notes after them.", "cells": 6, "density": {"method": "The volume that VASP's r²SCAN+rVV10 gave after the learned potential's quench.", "known_error": "It was 4% from the measured density (root mean square) in 45 oxide glasses and dense films.", "caution": "Some of these results are doubtful; see the notes after them.", "g_per_cm3": 2.27, "notes_on_the_results": {"caution": ["In cells 4 and 6, 9 to 9.4% of the volume lies over 2.2 Å from any atom, where another cell of this glass has 2%. Such holes can put the density, the conductivity and the dielectric constants far under a dense film's."]}}, "thermal_conductivity": {"method": "Calculated by the harmonic theory of Allen and Feldman, in r²SCAN+rVV10 without spin, by our plane-wave PAW DFT code. That relaxed each cell's atoms again at its volume, to 0.003 eV/Å, and found its force constants by perturbation theory, at 500 eV and Γ. They were interpolated to 4×4×4 wavevectors, with the long-ranged forces of the Born charges. A mode's diffusivity sums its couplings to the others by the heat flux, and we gave that sum's delta function a Gaussian's standard deviation of 1.7 to 1.8 meV, which is four spacings of the lower half of the modes. The modes have Bose–Einstein statistics, and the structure is frozen at every temperature. Anharmonicity, the long free paths of sound waves, any electrons' heat and a film's interfaces are left out.", "known_error": "It usually reads low, and it failed its check on films. For about 55 bulk oxide glasses at room temperature, it gave a median 0.8 of the measured value, and 0.65 to 1.1 for eight in ten. About a quarter of those were measured as diffusivities, which we multiplied by our own heat capacities. For 19 oxide and nitride films the median was 0.8 too, but that range was 0.5 to 1.6, and it predicted the changes between one laboratory's films no better than assuming none. In–Zn and In–Ga–Zn oxides read 0.45 to 0.75, and no oxide of Hf or Zr could be checked. Other temperatures are nearly unchecked, and the cold values can be much lower still, as Si₃N₄'s was at 100 K.", "numerical_tests": "In tests on three to fourteen oxide cells each, other k-points, a higher cutoff or HSE06 moved the value at 300 K by under 2%. Twice the atoms moved Al₂O₃'s by 2%, and SiO₂'s by −1 ± 8%. VASP's force constants, with our own sum, agreed within 3% in two cells.", "at_300_k_w_per_m_k": 0.88, "its_standard_error_over_the_cells": 0.04, "by_cell_at_300_k_w_per_m_k": {"1": 0.872, "2": 1.04, "3": 0.881, "4": 0.789, "5": 0.925, "6": 0.773}, "thermal_diffusivity_at_300_k_mm2_per_s": 0.52, "by_temperature_w_per_m_k": {"100 K": 0.405, "150 K": 0.582, "200 K": 0.711, "250 K": 0.807, "300 K": 0.88, "400 K": 0.982, "500 K": 1.05, "600 K": 1.09}}, "minimum_thermal_conductivity": {"method": "Cahill and Pohl's formula, for comparison, with the speeds of sound from Voigt's averages of VASP's r²SCAN+rVV10 elastic constants. For those a learned potential proposed how the ions follow a strain.", "known_error": "For about 75 oxides and nitrides, the value at 300 K was a median 1.0 times the measured one, and 0.7 to 1.6 for eight in ten. Such cells' Young's moduli average about a fifth under the measured ones, so the speeds are probably a tenth low.", "longitudinal_and_transverse_speeds_km_per_s": [6.4, 3.72], "at_300_k_w_per_m_k": 1.1, "at_high_temperature_w_per_m_k": 1.3}, "thermodynamics": {"method": "Our harmonic sums over the same r²SCAN+rVV10 modes of our DFT code, at constant volume.", "known_error": "They weren't checked against measurements. They leave out anharmonicity, expansion, the glass transition and the configurational entropy.", "heat_capacity_j_per_g_k": {"100 K": 0.246, "150 K": 0.398, "200 K": 0.531, "250 K": 0.646, "300 K": 0.744, "400 K": 0.898, "500 K": 1.01, "600 K": 1.08}, "vibrational_entropy_at_300_k_j_per_k_and_mole_of_atoms": 12.7, "zero_point_energy_mev_per_atom": 111.0}, "vibrations": {"method": "Our sums over the same harmonic r²SCAN+rVV10 modes and Allen–Feldman diffusivities of our DFT code, with the cells pooled. A participation ratio is 1 where all atoms share a mode's energy equally.", "known_error": "They weren't checked against measurements. In four cells of various glasses, VASP's wavenumbers agreed within about 5 cm⁻¹ (root mean square). So small a cell describes the lowest band poorly, and overstates a localised mode's participation ratio.", "columns": ["per cent of the modes", "their mean diffusivity in mm²/s", "per cent of the conductivity at 300 K", "their mean participation ratio at Γ", "per cent of the infrared intensity at Γ, by the Born charges of every cell"], "by_wavenumber_per_cm": {"0 to 100": [4.8, 0.927, 15.2, 0.41, 0.0], "100 to 200": [10.2, 0.763, 25.3, 0.47, 0.2], "200 to 300": [11.1, 0.612, 20.7, 0.46, 0.8], "300 to 400": [12.3, 0.496, 16.5, 0.47, 3.2], "400 to 500": [10.7, 0.374, 9.6, 0.44, 6.8], "500 to 600": [5.9, 0.309, 3.6, 0.38, 3.0], "600 to 700": [6.7, 0.306, 3.3, 0.3, 3.4], "700 to 800": [7.1, 0.28, 2.6, 0.33, 4.8], "800 to 900": [6.7, 0.173, 1.2, 0.23, 9.7], "900 to 1000": [5.7, 0.12, 0.5, 0.15, 13.7], "1000 to 1100": [6.6, 0.197, 0.7, 0.17, 23.7], "1100 to 1200": [5.4, 0.235, 0.5, 0.15, 11.0], "1200 to 1300": [2.9, 0.186, 0.2, 0.1, 6.2], "1300 to 1400": [1.9, 0.172, 0.1, 0.06, 6.7], "1400 to 1500": [1.5, 0.169, 0.0, 0.05, 5.3], "1500 to 1600": [0.3, 0.042, 0.0, 0.03, 0.8], "1600 to 1700": [0.1, 0.067, 0.0, 0.02, 0.4], "1800 to 1900": [0.1, 0.043, 0.0, 0.02, 0.3]}}, "dielectric_response": {"method": "Perturbation theory in r²SCAN+rVV10 by our DFT code, on a shifted 2×2×2 mesh, with the ions' part from the harmonic modes at Γ. One soft mode can dominate that part in a cell, so these are medians over every cell.", "known_error": "These weren't themselves checked against measurements. In 356 oxide cells both constants were a median 2% above those of a method in VASP, whose static constant erred by about 25% against measured oxides. That one was 1.6 to 1.8 times too high for five of nine films with much La or Zr, and only 0.4 to 0.6 of the four highest measured constants, those of Nb₂O₅, SrTa₂O₆, LaLuO₃ and a bismuth borate.", "electronic_dielectric_constant": 2.41, "static_dielectric_constant": 4.36, "mean_born_charges_e": {"B": 2.18, "N": -1.95, "O": -1.66, "Si": 3.19}}, "notes_on_the_results": {"caution": ["In these cells, as last relaxed in r²SCAN+rVV10 by our DFT code, boron has only two neighbours within 2 Å at 1 of 45 sites. The learned potential's fast quench often leaves such atoms, which a real glass needn't have. In r²SCAN+rVV10, cells with them typically have a harmonic mode at 1,800 to 2,100 cm⁻¹, which cells without them lack."]}, "run_times": ["r²SCAN+rVV10 relaxation, perturbation theory with a field and Allen–Feldman sums in our DFT code, 6 runs (98 to 101 atoms): 259 to 579 s each on 16 vCPUs (AMD EPYC)."]}